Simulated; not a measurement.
{"series": "surface segregation, as the crystal changes (dopant: C; its sublattice: anion sites; face: (001)-β2(2×4); cover: none)", "what_changes": "the crystal", "about": "These values are gathered from the members' own records, and the series may have further members that aren't given here. A pair of members is compared in the methods that have both. The methods disagree on it if two put it in opposite orders, each by more than any stated margin, and it's otherwise too close to tell if one is within that margin. Signs are counted likewise. A percentage is null where the mean size is within the margin. Agreement between methods doesn't show that they're right.", "quantities": [{"quantity": "the segregation energy from a deep layer to the lowest site in the outermost layer of the atoms that it replaces, with any cover left in place, in eV", "methods_and_checks": ["Plane-wave PAW DFT on slabs in the DFT code, with no zero-point terms. The structures were relaxed with r²SCAN+rVV10, and any other method is a single point on those. This sort of step missed our check against measurements. Against 6 measured segregation enthalpies on Si(001) and Ge(001), r²SCAN+rVV10 was off by 0.29 eV on average (53% of their mean size), and too low in 4. On the same structures the error was 0.30 eV (53%) in HSE06-D3(BJ), 0.26 eV (47%) in rev-vdW-DF2, 0.28 eV (51%) in RPBE. Of 9 differences over 0.3 eV between those cases, r²SCAN+rVV10 had the right sign in 8, and was off by 0.39 eV (72%) on average. The references are all one laboratory's, from growth that may not have reached equilibrium, and no compound was checked. RPBE has no dispersion term, so can put a state that dispersion binds, as it does a large adsorbed molecule, far too high. The methods' agreement is therefore also counted without it. "], "members": [{"member": "GaAs", "note": "Its own record lists a doubt. The program warned of one of its states in HSE06-D3(BJ).", "r²SCAN+rVV10": 0.32, "HSE06-D3(BJ)": 0.06, "rev-vdW-DF2": 0.6, "RPBE": 0.55}, {"member": "InAs", "note": "Its own record lists a doubt. The program warned of one of its states in HSE06-D3(BJ).", "r²SCAN+rVV10": -0.06, "HSE06-D3(BJ)": -0.31, "rev-vdW-DF2": 0.15, "RPBE": 0.06}], "agreement": {"margin": 0.03, "all methods but RPBE": {"on_each_member's_sign": {"agree": 1, "disagree": 1}, "on_each_pair's_order": {"agree": 1, "disagree": 0}}, "all methods": {"on_each_member's_sign": {"agree": 1, "disagree": 1}, "on_each_pair's_order": {"agree": 1, "disagree": 0}}, "HSE06-D3(BJ) against r²SCAN+rVV10": {"on_each_member's_sign": {"agree": 2, "disagree": 0}, "on_each_pair's_order": {"agree": 1, "disagree": 0}, "mean_difference": -0.255, "mean_absolute_difference_as_percent_of_the_mean_size": 134.2, "mean_absolute_difference_in_changes_between_members_as_percent_of_their_mean_size": 2.6}, "rev-vdW-DF2 against r²SCAN+rVV10": {"on_each_member's_sign": {"agree": 1, "disagree": 1}, "on_each_pair's_order": {"agree": 1, "disagree": 0}, "mean_difference": 0.245, "mean_absolute_difference_as_percent_of_the_mean_size": 128.9, "mean_absolute_difference_in_changes_between_members_as_percent_of_their_mean_size": 18.4}, "RPBE against r²SCAN+rVV10": {"on_each_member's_sign": {"agree": 1, "disagree": 1}, "on_each_pair's_order": {"agree": 1, "disagree": 0}, "mean_difference": 0.175, "mean_absolute_difference_as_percent_of_the_mean_size": 92.1, "mean_absolute_difference_in_changes_between_members_as_percent_of_their_mean_size": 28.9}}}, {"quantity": "the segregation energy from a deep layer to the lowest site in the second outermost layer of the atoms that it replaces, with any cover left in place, in eV", "methods_and_checks": ["Plane-wave PAW DFT on slabs in the DFT code, with no zero-point terms. The structures were relaxed with r²SCAN+rVV10, and any other method is a single point on those. This sort of step missed our check against measurements. Against 6 measured segregation enthalpies on Si(001) and Ge(001), r²SCAN+rVV10 was off by 0.29 eV on average (53% of their mean size), and too low in 4. On the same structures the error was 0.30 eV (53%) in HSE06-D3(BJ), 0.26 eV (47%) in rev-vdW-DF2, 0.28 eV (51%) in RPBE. Of 9 differences over 0.3 eV between those cases, r²SCAN+rVV10 had the right sign in 8, and was off by 0.39 eV (72%) on average. The references are all one laboratory's, from growth that may not have reached equilibrium, and no compound was checked. RPBE has no dispersion term, so can put a state that dispersion binds, as it does a large adsorbed molecule, far too high. The methods' agreement is therefore also counted without it. "], "members": [{"member": "GaAs", "note": "Its own record lists a doubt. The program warned of one of its states in HSE06-D3(BJ).", "r²SCAN+rVV10": -0.39, "HSE06-D3(BJ)": -0.61, "rev-vdW-DF2": -0.15, "RPBE": -0.26}, {"member": "InAs", "note": "Its own record lists a doubt. The program warned of one of its states in HSE06-D3(BJ).", "r²SCAN+rVV10": -0.28, "HSE06-D3(BJ)": -0.47, "rev-vdW-DF2": -0.09, "RPBE": -0.22}], "agreement": {"margin": 0.03, "all methods but RPBE": {"on_each_member's_sign": {"agree": 2, "disagree": 0}, "on_each_pair's_order": {"agree": 1, "disagree": 0}}, "all methods": {"on_each_member's_sign": {"agree": 2, "disagree": 0}, "on_each_pair's_order": {"agree": 1, "disagree": 0}}, "HSE06-D3(BJ) against r²SCAN+rVV10": {"on_each_member's_sign": {"agree": 2, "disagree": 0}, "on_each_pair's_order": {"agree": 1, "disagree": 0}, "mean_difference": -0.205, "mean_absolute_difference_as_percent_of_the_mean_size": 61.2, "mean_absolute_difference_in_changes_between_members_as_percent_of_their_mean_size": 27.3}, "rev-vdW-DF2 against r²SCAN+rVV10": {"on_each_member's_sign": {"agree": 2, "disagree": 0}, "on_each_pair's_order": {"agree": 1, "disagree": 0}, "mean_difference": 0.215, "mean_absolute_difference_as_percent_of_the_mean_size": 64.2, "mean_absolute_difference_in_changes_between_members_as_percent_of_their_mean_size": 45.5}, "RPBE against r²SCAN+rVV10": {"on_each_member's_sign": {"agree": 2, "disagree": 0}, "on_each_pair's_order": {"agree": 1, "disagree": 0}, "mean_difference": 0.095, "mean_absolute_difference_as_percent_of_the_mean_size": 28.4, "mean_absolute_difference_in_changes_between_members_as_percent_of_their_mean_size": 63.6}}}]}